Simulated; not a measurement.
{"formula": "ScNi6Si4", "space_group": "P-6m2", "property": "orbital make-up of the electronic states", "method": {"name": "r²SCAN, with Löwdin's projections of the states", "program": "our DFT code", "known_error": "In our tests on 61 crystals, our DFT code and VASP agreed within 0.05 eV on a centre and 1 point on a share nine times in ten, but another choice of orbitals often changes a share by 10 to 60% of itself, and typically moves a centre by 0.1 eV, or by 0.3 for an early metal's d and 0.7 for a metal's p."}, "notes": ["Our DFT code projects the states on free atoms' orbitals, made orthogonal by Löwdin's method, and our own script averages over energy, so counts and shares are approximate.", "A shell's centre is the mean energy of the middle 80% of its filled states, over all its element's atoms, and its marks are the means around their 10% and 90% points. Its count includes its share of the bonds, so a formally empty shell has one too.", "Energies are from the Fermi level, and states are counted down to −12 eV, or −17 for Sc 3d and Si 3p. A shell may have gaps between its marks, so its centre is a mean and needn't be a level. Weight in a distant band can pull a mark far out, and the centre too.", "Densities of states are of both spins, and are converged to about 5%, except beside narrow peaks and in dips. Those at the Fermi level are averaged over about 0.1 eV, so beside a steep edge they take in its tail.", "The rest of the states lies in shells that aren't named, such as most elements' outer s, or in no orbital, as between the atoms. Most metals' empty p shells aren't projected on, so their neighbours' counts and shares take in part of that weight.", "The d shell of Sc is wide enough to take in part of the neighbours' states, so its weight in the filled states and at the Fermi level can be too high."], "values": {"filled_shells": {"Sc 3d": {"electrons_per_atom": 2.0, "centre_eV": -2.62, "lower_mark_eV": -6.9, "upper_mark_eV": -0.4}, "Ni 3d": {"electrons_per_atom": 8.9, "centre_eV": -2.71, "lower_mark_eV": -4.6, "upper_mark_eV": -1.3}, "Si 3p": {"electrons_per_atom": 3.1, "centre_eV": -4.59, "lower_mark_eV": -7.8, "upper_mark_eV": -1.4}}, "states_at_the_fermi_level_per_eV_per_atom": 0.47, "mean_states_per_eV_per_atom_in_ranges_from_the_fermi_level": {"−1.5 to 0 eV": 0.51, "−0.3 to 0 eV": 0.34, "0 to 0.3 eV": 0.6, "0 to 1.5 eV": 0.37}, "shares_at_the_fermi_level_percent": {"Ni 3d": 54, "Si 3p": 21, "Sc 3d": 16, "the rest": 9}, "states_at_the_fermi_level_per_eV_per_atom_of_its_element": {"Sc 3d": 0.81, "Ni 3d": 0.47, "Si 3p": 0.28}}, "structure": {"cell": {"a": 6.535, "c": 3.578}, "sites": [["Sc", "1a", 0, 0, 0], ["Ni", "3j", 0.5348, 0.4652, 0], ["Ni", "3k", 0.2025, 0.7975, 0.5], ["Si", "1c", "1/3", "2/3", 0], ["Si", "3k", 0.8078, 0.1922, 0.5]], "relaxed_in": "r²SCAN", "starting_structure": "a calculated one from the Alexandria database"}, "ground_state": {"method": "r²SCAN", "program": "our DFT code", "energy_above_hull_meV_per_atom": 0, "magnetic_order": "none"}, "notes_on_the_results": {"notes": ["Within 1.5 eV of the Fermi level the density of states, per eV and atom and averaged over about 0.1 eV, is highest (0.84) at the lower end of that range. Within 1.5 eV of the Fermi level it is lowest (0.22) at +1.00 eV."]}, "run_times": {"this_property": ["Our DFT code, r²SCAN single point with density of states (11 atoms, 490 k-points, 2,592-point k-mesh for the density of states): 35 s on 16 vCPUs (AMD EPYC)."]}}